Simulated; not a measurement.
{"formula": "Zr3CuAu2Al3", "space_group": "P-62m", "property": "plasma frequency and Fermi velocity", "method": {"name": "r²SCAN", "program": "The DFT code and BoltzTraP2 26.3.1", "known_error": "In our tests on 28 metals, its plasma frequencies missed the measured ones by 13% in the median and were mostly too high, most of all in the magnets Fe and FeSn, at 1.7 and 2.6 times the measured."}, "notes": ["BoltzTraP2 interpolated the bands from 126 irreducible k-points. The sums over the Fermi surface are at 300 K, without spin–orbit coupling. The plasma frequency is Drude's, unscreened. All electrons are taken to have one mean free path λ, which isn't calculated. Correlations that make electrons heavier are left out."], "values": {"plasma_frequency_eV": 1.83, "rms_fermi_velocity_1e5_m_per_s": 2.5, "resistivity_times_mean_free_path_1e-16_ohm_m2": 40.1, "lowest_plasma_frequency_eV": 1.72, "highest_plasma_frequency_eV": 2.04, "resistivity_times_mean_free_path_along_best_axis_1e-16_ohm_m2": 34.2, "resistivity_times_mean_free_path_along_worst_axis_1e-16_ohm_m2": 43.9}, "structure": {"cell": {"a": 6.802, "c": 4.024}, "sites": [["Zr", "3f", 0.4053, 0, 0], ["Cu", "1a", 0, 0, 0], ["Au", "2d", "1/3", "2/3", 0.5], ["Al", "3g", 0.7605, 0, 0.5]], "relaxed_in": "r²SCAN", "starting_structure": "a calculated one from the Alexandria database"}, "ground_state": {"method": "r²SCAN", "program": "dft", "energy_above_hull_meV_per_atom": 3, "magnetic_order": "none"}, "notes_on_the_results": {"notes": ["The plasma frequency is 1.72 eV in the ab plane and 2.04 along c, with a root mean square of 1.83. On their own k-mesh, these sums have 0.37 states per eV and atom at the Fermi level.", "The resistivity times λ is 43.9 × 10⁻¹⁶ Ω m² in the ab plane and 34.2 along c, with a harmonic mean of 40.1."]}, "run_times": {"this_property": ["r²SCAN single point with band energies, 2 runs (9 atoms, 360 k-points): 18 s (bands at 56 k-points) and 26 s (bands at 126 k-points) on 4 vCPUs (AMD EPYC).", "r²SCAN single point with band energies (9 atoms, 360 k-points, bands at 320 k-points): 14 s on 16 vCPUs (AMD EPYC).", "BoltzTraP2, band interpolation and Boltzmann transport, 2 runs (9 atoms, 6 bands): 3 s (126 irreducible k-points) and 4 s (56 irreducible k-points) on 4 vCPUs (Intel Xeon).", "Together these used 7.1 vCPU-minutes."]}}